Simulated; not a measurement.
{"formula": "MoS2", "space_group": "P-6m2", "property": "band gap", "method": {"name": "HSE06, without phonons or spin–orbit coupling, but for the values that name the coupling", "program": "dft", "known_error": "In our tests on 150 semiconductors to which it gave 1 to 4 eV, HSE06 missed the measured gap by 0.3 eV on average, and was up to about 1 eV too narrow in ionic ones."}, "values": {"band_gap_eV": 1.54, "gap_type": "indirect", "valence_top_at": "A", "conduction_bottom_at": "K", "least_direct_gap_eV": 2.1, "least_direct_gap_at": "H", "band_gap_with_spin_orbit_eV": 1.53}, "structure": {"cell": {"a": 3.172, "c": 19.241}, "sites": [["Mo", "1a", 0, 0, 0], ["Mo", "2h", "1/3", "2/3", 0.3232], ["S", "2g", 0, 0, 0.2423], ["S", "2g", 0, 0, 0.404], ["S", "2h", "1/3", "2/3", 0.0809]], "relaxed_in": "r²SCAN+rVV10", "starting_structure": "a calculated one from the Alexandria database"}, "ground_state": {"method": "r²SCAN+rVV10", "program": "dft", "energy_above_hull_meV_per_atom": 8, "band_gap_eV": 1.11, "magnetic_order": "none"}, "notes_on_the_results": {"notes": ["The gap with spin–orbit coupling is HSE06's, less the 0.01 eV that the coupling takes from the gap in r²SCAN on this structure.", "The remaining notes are on the crystal's structure and ground state.", "The crystal lies 8 meV per atom above another structure of this formula, a measured one (COD 1531960) in space group P6_3/mmc."]}, "run_times": {"this_property": ["HSE06 single point with band energies (9 atoms, 162 k-points, bands at 2 k-points): 29 s on 16 vCPUs (AMD EPYC).", "r²SCAN single point, 2 runs (9 atoms): 7 s (98 k-points) and 14 s (288 k-points) on 4 vCPUs (AMD EPYC).", "r²SCAN single point with band energies, 3 runs (9 atoms, 98 k-points): from 8 s (bands at 8 k-points) to 16 s (bands at 67 k-points) on 4 vCPUs (AMD EPYC), summing to 34 s.", "r²SCAN+SOC single point with band energies (9 atoms, 98 k-points, with a search for the band edges over many further k-points): 17 s on 16 vCPUs (AMD EPYC).", "Together these used 16 vCPU-minutes.", "Of these, the runs added for a study of the band edges with spin–orbit coupling (methods run: r²SCAN, r²SCAN+SOC) used 8.2 vCPU-minutes.", "A calculation may also rest on runs that weren't added for it."]}}